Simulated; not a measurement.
{"formula": "C8H8ClIO", "space_group": "P2_1/c", "property": "orbital make-up of the electronic states", "method": {"name": "r²SCAN+rVV10, with Löwdin's projections of the states", "program": "our DFT code", "known_error": "In our tests on 61 crystals, our DFT code and VASP agreed within 0.05 eV on a centre and 1 point on a share nine times in ten, but another choice of orbitals often changes a share by 10 to 60% of itself, and typically moves a centre by 0.1 eV, or by 0.3 for an early metal's d and 0.7 for a metal's p."}, "notes": ["Our DFT code projects the states on free atoms' orbitals, made orthogonal by Löwdin's method, and our own script averages over energy, so counts and shares are approximate.", "A shell's centre is the mean energy of the middle 80% of its filled states, over all its element's atoms, and its marks are the means around their 10% and 90% points. Its count includes its share of the bonds, so a formally empty shell has one too.", "Energies are from the valence-band top, and states are counted down to −12 eV. A shell may have gaps between its marks, so its centre is a mean and needn't be a level. Weight in a distant band can pull a mark far out, and the centre too.", "The shares of the highest filled and the lowest empty state are means over any states that are degenerate with them. Those within 0.3 eV can differ, since a flatter band nearby can outweigh that state.", "The rest of the states lies in shells that aren't named, such as most elements' outer s, or in no orbital, as between the atoms.", "These states are calculated without spin–orbit coupling, which would split I 5p.", "The remaining notes are on the crystal's structure and ground state.", "In a crystal of molecules, the gap in r²SCAN+rVV10 was typically 35 to 45% narrower than by G₀W₀ in our tests."], "caution": "Some of these results are doubtful; see the notes after them.", "values": {"filled_shells": {"C 2p": {"electrons_per_atom": 2.8, "centre_eV": -4.83, "lower_mark_eV": -9.3, "upper_mark_eV": -1.0}, "H 1s": {"electrons_per_atom": 0.6, "centre_eV": -5.88, "lower_mark_eV": -10.2, "upper_mark_eV": -2.9}, "O 2p": {"electrons_per_atom": 4.8, "centre_eV": -4.3, "lower_mark_eV": -9.1, "upper_mark_eV": -1.5}, "I 5p": {"electrons_per_atom": 5.0, "centre_eV": -1.33, "lower_mark_eV": -3.9, "upper_mark_eV": -0.6}, "Cl 3p": {"electrons_per_atom": 5.1, "centre_eV": -3.1, "lower_mark_eV": -6.4, "upper_mark_eV": -1.3}}, "shares_within_0.3_eV_of_the_valence_band_top_percent": {"C 2p": 71, "Cl 3p": 21, "I 5p": 5, "H 1s": 2, "the rest": 1}, "shares_within_0.3_eV_of_the_conduction_band_bottom_percent": {"C 2p": 51, "I 5p": 25, "H 1s": 3, "Cl 3p": 1, "the rest": 19}, "shares_of_the_highest_filled_state_percent": {"C 2p": 74, "Cl 3p": 21, "I 5p": 2, "H 1s": 1, "the rest": 1}, "shares_of_the_lowest_empty_state_percent": {"C 2p": 56, "I 5p": 23, "H 1s": 3, "the rest": 17}}, "structure": {"cell": {"a": 12.848, "b": 4.416, "c": 18.205, "beta": 123.79}, "sites": [["C", "4e", 0.016, 0.1688, 0.1108], ["C", "4e", 0.1033, 0.1332, 0.6904], ["C", "4e", 0.2222, 0.1851, 0.25], ["C", "4e", 0.2583, 0.0952, 0.3342], ["C", "4e", 0.2951, 0.0976, 0.2186], ["C", "4e", 0.3639, 0.5838, 0.8862], ["C", "4e", 0.4007, 0.5809, 0.7695], ["C", "4e", 0.4336, 0.6708, 0.8529], ["H", "4e", 0.0171, 0.0259, 0.871], ["H", "4e", 0.0084, 0.2126, 0.7443], ["H", "4e", 0.06, 0.0933, 0.0774], ["H", "4e", 0.1269, 0.5722, 0.169], ["H", "4e", 0.2045, 0.1653, 0.3605], ["H", "4e", 0.27, 0.1676, 0.1535], ["H", "4e", 0.3912, 0.6548, 0.9515], ["H", "4e", 0.4565, 0.6492, 0.7445], ["O", "4e", 0.0455, 0.037, 0.7338], ["I", "4e", 0.1532, 0.6015, 0.9899], ["Cl", "4e", 0.4335, 0.1065, 0.0829]], "relaxed_in": "r²SCAN+rVV10", "starting_structure": "a measured one from the Crystallography Open Database"}, "ground_state": {"method": "r²SCAN+rVV10", "program": "our DFT code", "energy_above_hull_meV_per_atom": 186, "magnetic_order": "none"}, "notes_on_the_results": {"notes": ["What a shell has below the lowest energy that is counted, as in the 2s bands of N, O and F, is left out, so its count can be short. That limit may run through a band here, so the marks and centres of H 1s may depend on it."]}, "run_times": {"this_property": ["Our DFT code, r²SCAN+rVV10 single point with density of states (76 atoms, 54 k-points, 260-point k-mesh for the density of states): 5.0 min on 16 vCPUs (Intel Xeon)."]}}